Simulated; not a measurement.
{"formula": "BaGd2Cl8", "space_group": "C2/m", "property": "relaxed structure and formation energy", "method": {"name": "r²SCAN+rVV10", "program": "dft"}, "notes": ["A learned potential took the relaxation's first steps, and DFT finished it. No distortion of lower symmetry was looked for, except any that an order of spins or orbitals brings, so the crystal may be unstable against one.", "The hull is built from a list of measured and predicted phases of these elements, in the same method. Most of those were relaxed by a learned potential and then loosely by DFT, which in a few left the potential's cell as it was.", "A label such as Cl1 counts that element's sites, in the structure's order.", "The formation energy is relative to bcc Ba, ferromagnetic hcp Gd and Cl₂ molecules.", "Our list of phases has no other structure of this formula, so none was compared.", "The gap of a halide in r²SCAN+rVV10 is typically 25 to 35% too narrow, by our tests.", "r²SCAN+rVV10 can choose the wrong magnetic order, or give one to a crystal that really has none."], "caution": "Some of these results are doubtful; see the notes after them.", "structure": {"cell": {"a": 8.471, "b": 12.446, "c": 5.302, "beta": 102.83}, "sites": [["Ba", "2a", 0, 0, 0], ["Gd", "4h", 0, 0.3202, 0.5], ["Cl", "4g", 0, 0.2514, 0], ["Cl", "4i", 0.3874, 0, 0.2016], ["Cl", "8j", 0.1916, 0.1327, 0.578]], "relaxed_in": "r²SCAN+rVV10", "before_relaxation": {"source": "a calculated one from the Alexandria database", "space_group": "C2/m", "cell": {"a": 8.588, "b": 12.603, "c": 5.387, "beta": 101.84}, "sites": [["Ba", "2a", 0, 0, 0], ["Gd", "4h", 0, 0.3199, 0.5], ["Cl", "4g", 0, 0.2524, 0], ["Cl", "4i", 0.3898, 0, 0.2093], ["Cl", "8j", 0.1906, 0.1345, 0.5749]]}}, "values": {"formation_energy_eV_per_atom": -2.772, "energy_above_hull_meV_per_atom": 21, "cohesive_energy_eV_per_atom": 4.71, "band_gap_eV": 3.36, "gap_is_direct": false, "least_direct_gap_eV": 3.41, "density_g_per_cm3": 4.48, "volume_Å3_per_atom": 24.77, "magnetic_order": "ferromagnetic", "kind_of_order_is_decided_in_this_method": false, "net_moment_μB_per_formula_unit": 14.0, "dimensions_of_bonding": 3, "is_polar": false, "nearest_neighbours_Å": {"Gd–Cl": 2.78, "Ba–Cl": 3.13}, "neighbours": {"Ba": "12 Cl at 3.13 to 3.54 Å [BaCl₁₂ cuboctahedron]", "Gd": "8 Cl at 2.78 to 2.82 Å [GdCl₈ square antiprism]", "Cl1": "2 Gd at 2.79 Å (144° apart) and 1 Ba at 3.13 Å", "Cl2": "2 Gd at 2.78 Å (107° apart) and 1 Ba at 3.22 Å", "Cl3": "2 Gd at 2.80 and 2.82 Å (109° apart) and 2 Ba at 3.46 and 3.54 Å"}, "lowest_mixture_of_other_formulas": [{"formula": "BaGdCl5", "space_group": "C2/c", "share_of_atoms": 0.636, "formation_energy_eV_per_atom": -2.851, "structure_is_from": "the Materials Project"}, {"formula": "GdCl3", "space_group": "P6_3/m", "share_of_atoms": 0.364, "formation_energy_eV_per_atom": -2.69, "structure_is_from": "the Materials Project"}], "energy_above_that_mixture_meV_per_atom": 21}, "notes_on_the_results": {"notes": ["Another state ties with parallel spins, which are shown by convention.", "The lowest orders that were compared lie within 1 meV per magnetic atom of each other, so in this method the crystal would order only below about 10 K, if at all, unless other pairs of spins couple more strongly.", "Through its 12 Cl, Ba shares faces with 2 Ba and 4 Gd, edges with 4 Gd, and corners with 4 Gd. Through its 8 Cl, Gd shares faces with 2 Ba, edges with 2 Ba and 3 Gd, and corners with 2 Ba and 2 Gd.", "The magnetic order is undecided, since the lowest states are too close to rank with confidence.", "The band gap runs from the top of the valence bands at a point near k = (0, 0.67, 0) in the majority spin to the bottom of the conduction bands at the zone-boundary point k = (0.5, 0.5, −0.5) in the other. The least direct gap within one spin lies at the zone-boundary point k = (0, 1, 0.5). Here k is in the reciprocal axes of the conventional cell."], "on_the_method": {"known_error": "On compounds with a large volume per atom in our tests, it missed measured formation enthalpies by 0.06 eV per atom and volumes by 1.7% on average. Its competing phases and elements may have used any of our builds. Put on one zero, their energies agreed within 0.13 meV per atom in nine of ten, but about one magnetic run in fifty ended in another state."}}, "run_times": {"relaxation_and_ground_state": ["The learned potential PET-OMat, first guess at the structure, which DFT may not use (11 atoms): 15 s on 4 vCPUs (AMD EPYC).", "r²SCAN+rVV10 single point, 12 runs (spin-polarised): from 11 s (11 atoms, 24 k-points, light settings) to 36 s (22 atoms, 12 k-points, light settings) on 4 vCPUs (Intel Xeon), summing to 5.0 min.", "r²SCAN+rVV10 single point, 7 runs (spin-polarised): from 10 s (22 atoms, 24 k-points, light settings) to 59 s (22 atoms, 81 k-points) on 16 vCPUs (Intel Xeon), summing to 2.3 min.", "r²SCAN+rVV10 relaxation (11 atoms, 36 k-points, spin-polarised, 5 steps): 12 s on 16 vCPUs (Intel Xeon).", "r²SCAN+rVV10 single point with band energies, 3 runs (11 atoms, 162 k-points, spin-polarised): from 24 s (bands at 29 k-points) to 31 s (bands at 54 k-points) on 16 vCPUs (Intel Xeon), summing to 86 s.", "Together these used 84 vCPU-minutes."]}}